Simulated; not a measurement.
{"material": "amorphous Zr₀.₆Hf₀.₄O₂ on 4H-SiC", "family": "amorphous insulators on GaN and silicon carbide", "design": {"channel": "4H-SiC", "host": "Zr", "guest": "Hf", "share": 0.4, "nitrogen": 0}, "what": "one periodic stack of amorphous Zr₀.₆Hf₀.₄O₂ and 4H-SiC(0001), with two interfaces", "formula": "Hf12Zr18C120H24O72Si120", "method": "Quenched from the melt with the learned potential PET-MAD, and partly relaxed in r²SCAN with the channel's inner planes held. The barriers use this stack's line-up, HSE06 edges for the channel, and dielectric-dependent PBE0 edges for the vibrating glass. The channel is two mirrored halves, whose backs are capped with hydrogen and face each other across a gap.", "check_against_measurements": {"summary": "Barriers for holes were compared with 18 photoemission values from three groups, mostly of simple oxides on GaN. A change of insulator within one group's values was 0.63 eV off, against 1.03 eV for predicting no change, but among the metal oxides alone it was hardly better than predicting no change. Barriers for electrons failed the same check (1.6 eV off, no better than no change), and oxynitrides, the interface's own dipole and the other properties are unchecked.", "properties": {"barrier for holes": {"bar": "missed, with an error in a change of 0.63 eV, where 0.5 was allowed and predicting no change gives 1.03", "least_change_taken_as_resolved": "0.65 eV"}}, "failed": {"barrier for electrons": "an error in a change of 1.63 eV, against a bar of 0.50 and 1.60 for predicting no change"}}, "known_limit": "Against 12 measured cases on GaN and SiC, ten of this method's conduction edges were within about 0.8 eV, as often high as low. MgO's was about 3 eV too low, and that of an oxide of Al and Ti 1.5 eV too high. So a change in the barrier for electrons between insulators was no better than predicting none.", "caveats": ["By our own rule, a cell is partly crystallised if its cations' strongest Bragg peak is over half a perfect crystal's. Glassy ones have 0.15 to 0.4 of it, and some lie between.", "The hybrid's gaps of these glasses can miss those of real films by about 2 eV either way. Silica's is 9.9 eV against a measured 8.9 (Afanas'ev and Stesmans, 2000), and MgO's barriers on GaN are 2.3 eV for holes and 0.1 for electrons, against a measured 1.2 and 2.8 (Supardan and colleagues, 2019)."], "quench_ps": 13.8, "partly_crystallised": false, "strongest_bragg_peak_of_the_cations": 0.268, "barriers_ev": {"electrons": 0.577, "holes": 1.918}, "r2scan_gap_at_one_k_point_ev": 2.241, "largest_force_left_ev_angstrom": 0.038, "structure_from_learned_potential": {"lattice_angstrom": [[9.228, 5.328, 0.0], [-9.228, 5.328, 0.0], [0.0, 0.0, 43.618]], "sites_fractional": [["Si", 0.0014, 0.5018, 0.6285], ["Si", 0.1661, 0.8398, 0.63], ["Si", 0.0006, 0.0062, 0.6285], ["Si", 0.1712, 0.3397, 0.6287], ["Si", 0.336, 0.673, 0.6278], ["Si", 0.3357, 0.1726, 0.6289], ["Si", 0.5, 0.506, 0.6296], ["Si", 0.6689, 0.839, 0.6278], ["Si", 0.499, 0.0047, 0.6279], ["Si", 0.668, 0.3418, 0.6287], ["Si", 0.8379, 0.6758, 0.6285], ["Si", 0.8341, 0.1703, 0.6296], ["C", 0.1667, 0.6713, 0.6152], ["C", 0.3328, 0.0039, 0.6144], ["C", 0.1687, 0.1719, 0.6145], ["C", 0.3353, 0.5051, 0.6138], ["C", 0.5018, 0.839, 0.6134], ["C", 0.5017, 0.34, 0.6142], ["C", 0.668, 0.6705, 0.6149], ["C", 0.8345, 0.0061, 0.6139], ["C", 0.6686, 0.1732, 0.615], ["C", 0.8363, 0.5061, 0.6145], ["C", 0.0017, 0.8397, 0.6137], ["C", 0.001, 0.3352, 0.6146], ["Si", 0.1664, 0.6676, 0.5711], ["Si", 0.3328, 0.0004, 0.5709], ["Si", 0.167, 0.1675, 0.5709], ["Si", 0.3338, 0.5005, 0.5707], ["Si", 0.5002, 0.8342, 0.5704], ["Si", 0.5002, 0.3346, 0.5709], ["Si", 0.6667, 0.667, 0.571], ["Si", 0.8336, 0.0013, 0.5707], ["Si", 0.6672, 0.1679, 0.571], ["Si", 0.8338, 0.5011, 0.5708], ["Si", 0.0003, 0.8344, 0.5707], ["Si", 0.9999, 0.3332, 0.5709], ["C", 0.1667, 0.5, 0.5562], ["C", 0.3333, 0.8333, 0.5562], ["C", 0.1667, 1.0, 0.5562], ["C", 0.3333, 0.3333, 0.5562], ["C", 0.5, 0.6667, 0.5562], ["C", 0.5, 0.1667, 0.5562], ["C", 0.6667, 0.5, 0.5562], ["C", 0.8333, 0.8333, 0.5562], ["C", 0.6667, 1.0, 0.5562], ["C", 0.8333, 0.3333, 0.5562], ["C", 0.0, 0.6667, 0.5562], ["C", 0.0, 0.1667, 0.5562], ["Si", 0.1667, 0.5, 0.5128], ["Si", 0.3333, 0.8333, 0.5128], ["Si", 0.1667, 1.0, 0.5128], ["Si", 0.3333, 0.3333, 0.5128], ["Si", 0.5, 0.6667, 0.5128], ["Si", 0.5, 0.1667, 0.5128], ["Si", 0.6667, 0.5, 0.5128], ["Si", 0.8333, 0.8333, 0.5128], ["Si", 0.6667, 1.0, 0.5128], ["Si", 0.8333, 0.3333, 0.5128], ["Si", 0.0, 0.6667, 0.5128], ["Si", 0.0, 0.1667, 0.5128], ["C", 0.1667, 0.6667, 0.4984], ["C", 0.3333, 0.0, 0.4984], ["C", 0.1667, 0.1667, 0.4984], ["C", 0.3333, 0.5, 0.4984], ["C", 0.5, 0.8333, 0.4984], ["C", 0.5, 0.3333, 0.4984], ["C", 0.6667, 0.6667, 0.4984], ["C", 0.8333, 0.0, 0.4984], ["C", 0.6667, 0.1667, 0.4984], ["C", 0.8333, 0.5, 0.4984], ["C", 0.0, 0.8333, 0.4984], ["C", 0.0, 0.3333, 0.4984], ["Si", 0.1667, 0.6667, 0.4551], ["Si", 0.3333, 0.0, 0.4551], ["Si", 0.1667, 0.1667, 0.4551], ["Si", 0.3333, 0.5, 0.4551], ["Si", 0.5, 0.8333, 0.4551], ["Si", 0.5, 0.3333, 0.4551], ["Si", 0.6667, 0.6667, 0.4551], ["Si", 0.8333, 0.0, 0.4551], ["Si", 0.6667, 0.1667, 0.4551], ["Si", 0.8333, 0.5, 0.4551], ["Si", 0.0, 0.8333, 0.4551], ["Si", 0.0, 0.3333, 0.4551], ["C", 1.0, 0.5, 0.4408], ["C", 0.1667, 0.8333, 0.4408], ["C", 0.0, 0.0, 0.4408], ["C", 0.1667, 0.3333, 0.4408], ["C", 0.3333, 0.6667, 0.4408], ["C", 0.3333, 0.1667, 0.4408], ["C", 0.5, 0.5, 0.4408], ["C", 0.6667, 0.8333, 0.4408], ["C", 0.5, 1.0, 0.4408], ["C", 0.6667, 0.3333, 0.4408], ["C", 0.8333, 0.6667, 0.4408], ["C", 0.8333, 0.1667, 0.4408], ["Si", 1.0, 0.5, 0.3974], ["Si", 0.1667, 0.8333, 0.3974], ["Si", 0.0, 0.0, 0.3974], ["Si", 0.1667, 0.3333, 0.3974], ["Si", 0.3333, 0.6667, 0.3974], ["Si", 0.3333, 0.1667, 0.3974], ["Si", 0.5, 0.5, 0.3974], ["Si", 0.6667, 0.8333, 0.3974], ["Si", 0.5, 1.0, 0.3974], ["Si", 0.6667, 0.3333, 0.3974], ["Si", 0.8333, 0.6667, 0.3974], ["Si", 0.8333, 0.1667, 0.3974], ["C", 0.1667, 0.6667, 0.3829], ["C", 0.3333, 0.0, 0.3829], ["C", 0.1667, 0.1667, 0.3829], ["C", 0.3333, 0.5, 0.3829], ["C", 0.5, 0.8333, 0.3829], ["C", 0.5, 0.3333, 0.3829], ["C", 0.6667, 0.6667, 0.3829], ["C", 0.8333, 0.0, 0.3829], ["C", 0.6667, 0.1667, 0.3829], ["C", 0.8333, 0.5, 0.3829], ["C", 0.0, 0.8333, 0.3829], ["C", 0.0, 0.3333, 0.3829], ["H", 0.1667, 0.6667, 0.3584], ["H", 0.3333, 0.0, 0.3584], ["H", 0.1667, 0.1667, 0.3584], ["H", 0.3333, 0.5, 0.3584], ["H", 0.5, 0.8333, 0.3584], ["H", 0.5, 0.3333, 0.3584], ["H", 0.6667, 0.6667, 0.3584], ["H", 0.8333, 0.0, 0.3584], ["H", 0.6667, 0.1667, 0.3584], ["H", 0.8333, 0.5, 0.3584], ["H", 0.0, 0.8333, 0.3584], ["H", 0.0, 0.3333, 0.3584], ["Si", 0.0004, 0.4969, 0.9982], ["Si", 0.1656, 0.8347, 0.9988], ["Si", 0.9981, 0.9993, 0.9997], ["Si", 0.1722, 0.3394, 0.9998], ["Si", 0.3332, 0.6673, 0.0013], ["Si", 0.3364, 0.1682, 0.9978], ["Si", 0.5033, 0.4997, 0.0005], ["Si", 0.6645, 0.8297, 0.0002], ["Si", 0.5022, 0.9985, 0.0009], ["Si", 0.6677, 0.3288, 0.0014], ["Si", 0.8357, 0.6677, 0.001], ["Si", 0.8384, 0.1686, 0.0019], ["C", 0.1645, 0.6672, 0.0133], ["C", 0.3342, 0.0004, 0.0131], ["C", 0.1687, 0.1679, 0.0126], ["C", 0.3375, 0.5021, 0.0149], ["C", 0.5004, 0.8333, 0.0152], ["C", 0.5006, 0.3311, 0.0143], ["C", 0.6685, 0.666, 0.0148], ["C", 0.8326, 0.9982, 0.0144], ["C", 0.6681, 0.164, 0.0153], ["C", 0.8345, 0.4987, 0.0139], ["C", 0.0018, 0.8348, 0.0145], ["C", 0.0045, 0.3353, 0.0149], ["Si", 0.1656, 0.6667, 0.0572], ["Si", 0.3332, 0.0001, 0.0572], ["Si", 0.1672, 0.167, 0.0569], ["Si", 0.334, 0.5003, 0.0579], ["Si", 0.5002, 0.8335, 0.0581], ["Si", 0.4996, 0.3326, 0.0576], ["Si", 0.6668, 0.6665, 0.0579], ["Si", 0.8332, 0.9994, 0.0577], ["Si", 0.6667, 0.166, 0.0583], ["Si", 0.8338, 0.4999, 0.0575], ["Si", 0.0005, 0.8336, 0.0577], ["Si", 0.0012, 0.3342, 0.0578], ["C", 0.1667, 0.5, 0.072], ["C", 0.3333, 0.8333, 0.072], ["C", 0.1667, 1.0, 0.072], ["C", 0.3333, 0.3333, 0.072], ["C", 0.5, 0.6667, 0.072], ["C", 0.5, 0.1667, 0.072], ["C", 0.6667, 0.5, 0.072], ["C", 0.8333, 0.8333, 0.072], ["C", 0.6667, 1.0, 0.072], ["C", 0.8333, 0.3333, 0.072], ["C", 0.0, 0.6667, 0.072], ["C", 0.0, 0.1667, 0.072], ["Si", 0.1667, 0.5, 0.1155], ["Si", 0.3333, 0.8333, 0.1155], ["Si", 0.1667, 1.0, 0.1155], ["Si", 0.3333, 0.3333, 0.1155], ["Si", 0.5, 0.6667, 0.1155], ["Si", 0.5, 0.1667, 0.1155], ["Si", 0.6667, 0.5, 0.1155], ["Si", 0.8333, 0.8333, 0.1155], ["Si", 0.6667, 1.0, 0.1155], ["Si", 0.8333, 0.3333, 0.1155], ["Si", 0.0, 0.6667, 0.1155], ["Si", 0.0, 0.1667, 0.1155], ["C", 0.1667, 0.6667, 0.1299], ["C", 0.3333, 0.0, 0.1299], ["C", 0.1667, 0.1667, 0.1299], ["C", 0.3333, 0.5, 0.1299], ["C", 0.5, 0.8333, 0.1299], ["C", 0.5, 0.3333, 0.1299], ["C", 0.6667, 0.6667, 0.1299], ["C", 0.8333, 0.0, 0.1299], ["C", 0.6667, 0.1667, 0.1299], ["C", 0.8333, 0.5, 0.1299], ["C", 0.0, 0.8333, 0.1299], ["C", 0.0, 0.3333, 0.1299], ["Si", 0.1667, 0.6667, 0.1732], ["Si", 0.3333, 0.0, 0.1732], ["Si", 0.1667, 0.1667, 0.1732], ["Si", 0.3333, 0.5, 0.1732], ["Si", 0.5, 0.8333, 0.1732], ["Si", 0.5, 0.3333, 0.1732], ["Si", 0.6667, 0.6667, 0.1732], ["Si", 0.8333, 0.0, 0.1732], ["Si", 0.6667, 0.1667, 0.1732], ["Si", 0.8333, 0.5, 0.1732], ["Si", 0.0, 0.8333, 0.1732], ["Si", 0.0, 0.3333, 0.1732], ["C", 1.0, 0.5, 0.1875], ["C", 0.1667, 0.8333, 0.1875], ["C", 0.0, 0.0, 0.1875], ["C", 0.1667, 0.3333, 0.1875], ["C", 0.3333, 0.6667, 0.1875], ["C", 0.3333, 0.1667, 0.1875], ["C", 0.5, 0.5, 0.1875], ["C", 0.6667, 0.8333, 0.1875], ["C", 0.5, 1.0, 0.1875], ["C", 0.6667, 0.3333, 0.1875], ["C", 0.8333, 0.6667, 0.1875], ["C", 0.8333, 0.1667, 0.1875], ["Si", 1.0, 0.5, 0.2309], ["Si", 0.1667, 0.8333, 0.2309], ["Si", 0.0, 0.0, 0.2309], ["Si", 0.1667, 0.3333, 0.2309], ["Si", 0.3333, 0.6667, 0.2309], ["Si", 0.3333, 0.1667, 0.2309], ["Si", 0.5, 0.5, 0.2309], ["Si", 0.6667, 0.8333, 0.2309], ["Si", 0.5, 1.0, 0.2309], ["Si", 0.6667, 0.3333, 0.2309], ["Si", 0.8333, 0.6667, 0.2309], ["Si", 0.8333, 0.1667, 0.2309], ["C", 0.1667, 0.6667, 0.2454], ["C", 0.3333, 0.0, 0.2454], ["C", 0.1667, 0.1667, 0.2454], ["C", 0.3333, 0.5, 0.2454], ["C", 0.5, 0.8333, 0.2454], ["C", 0.5, 0.3333, 0.2454], ["C", 0.6667, 0.6667, 0.2454], ["C", 0.8333, 0.0, 0.2454], ["C", 0.6667, 0.1667, 0.2454], ["C", 0.8333, 0.5, 0.2454], ["C", 0.0, 0.8333, 0.2454], ["C", 0.0, 0.3333, 0.2454], ["H", 0.1667, 0.6667, 0.2699], ["H", 0.3333, 0.0, 0.2699], ["H", 0.1667, 0.1667, 0.2699], ["H", 0.3333, 0.5, 0.2699], ["H", 0.5, 0.8333, 0.2699], ["H", 0.5, 0.3333, 0.2699], ["H", 0.6667, 0.6667, 0.2699], ["H", 0.8333, 0.0, 0.2699], ["H", 0.6667, 0.1667, 0.2699], ["H", 0.8333, 0.5, 0.2699], ["H", 0.0, 0.8333, 0.2699], ["H", 0.0, 0.3333, 0.2699], ["Hf", 0.093, 0.5037, 0.7611], ["O", 0.8527, 0.6857, 0.6665], ["O", 0.3312, 0.8148, 0.91], ["Zr", 0.8633, 0.7095, 0.7628], ["O", 0.5436, 0.3949, 0.9108], ["O", 0.1658, 0.0458, 0.7247], ["Zr", 0.3728, 0.1723, 0.8049], ["Zr", 0.6341, 0.9775, 0.6913], ["O", 0.8657, 0.1731, 0.9063], ["Hf", 0.0198, 0.324, 0.6961], ["O", 0.6703, 0.3143, 0.9638], ["O", 0.2604, 0.2475, 0.7799], ["O", 0.5071, 0.49, 0.9631], ["O", 0.4287, 0.5729, 0.9084], ["O", 0.3126, 0.5525, 0.7761], ["O", 0.7844, 0.3534, 0.9105], ["O", 0.9975, 0.0067, 0.6658], ["O", 0.0631, 0.7417, 0.8593], ["O", 0.0332, 0.8921, 0.7812], ["O", 0.6875, 0.5107, 0.8604], ["Zr", 0.0318, 0.3537, 0.9282], ["O", 0.354, 0.6202, 0.8478], ["O", 0.6713, 0.3632, 0.6667], ["O", 0.3357, 0.6735, 0.9642], ["O", 0.7057, 0.0682, 0.733], ["Hf", 0.4478, 0.4696, 0.7706], ["Zr", 0.6967, 0.2862, 0.7479], ["Zr", 0.2183, 0.691, 0.8743], ["O", 0.3322, 0.3258, 0.8703], ["Zr", 0.4848, 0.5304, 0.8603], ["O", 0.7054, 0.2114, 0.7892], ["Zr", 0.484, 0.7547, 0.9322], ["O", 0.5064, 0.0008, 0.9622], ["O", 0.8662, 0.0453, 0.7844], ["Hf", 0.713, 0.4489, 0.8129], ["O", 0.0245, 0.357, 0.7922], ["Hf", 0.367, 0.7219, 0.8067], ["O", 0.1869, 0.001, 0.9074], ["Hf", 0.9955, 0.8576, 0.9315], ["O", 0.9973, 0.4811, 0.961], ["O", 0.5529, 0.3422, 0.7778], ["Hf", 0.6935, 0.8947, 0.7573], ["O", 0.8742, 0.8919, 0.7354], ["Hf", 0.3457, 0.0015, 0.9306], ["O", 0.3246, 0.9878, 0.7902], ["Zr", 0.3571, 0.3671, 0.9281], ["Zr", 0.1423, 0.8437, 0.8144], ["O", 0.9093, 0.3981, 0.7258], ["O", 0.8451, 0.1787, 0.9646], ["O", 0.1638, 0.6831, 0.7875], ["O", 0.3487, 0.1866, 0.6659], ["Hf", 0.0402, 0.8962, 0.6964], ["Zr", 0.726, 0.4849, 0.9329], ["O", 0.6329, 0.9445, 0.9117], ["Zr", 0.1371, 0.1321, 0.8726], ["O", 0.9364, 0.9291, 0.8911], ["O", 0.9837, 0.9844, 0.9623], ["Hf", 0.0646, 0.0879, 0.7574], ["Zr", 0.6699, 0.2587, 0.8682], ["O", 0.8429, 0.6729, 0.9632], ["O", 0.9894, 0.4829, 0.6667], ["O", 0.8447, 0.5051, 0.7741], ["O", 0.5581, 0.8546, 0.7919], ["O", 0.691, 0.462, 0.7219], ["O", 0.6817, 0.7654, 0.8646], ["O", 0.6446, 0.8126, 0.9633], ["O", 0.5189, 0.1824, 0.7228], ["O", 0.6993, 0.095, 0.8515], ["O", 0.1873, 0.3607, 0.9623], ["O", 0.9735, 0.7049, 0.7233], ["O", 0.1989, 0.0473, 0.8363], ["O", 0.3442, 0.17, 0.9593], ["O", 0.5108, 0.4965, 0.8164], ["O", 0.3121, 0.8296, 0.837], ["O", 0.968, 0.1301, 0.8503], ["O", 0.8329, 0.1676, 0.6689], ["O", 0.5356, 0.2545, 0.8368], ["Zr", 0.849, 0.7146, 0.8627], ["O", 0.8578, 0.679, 0.8158], ["O", 0.1932, 0.5146, 0.7188], ["Zr", 0.8577, 0.5335, 0.6939], ["O", 0.034, 0.2223, 0.7313], ["O", 0.872, 0.6656, 0.9078], ["O", 0.1742, 0.351, 0.6665], ["Hf", 0.6934, 0.1457, 0.933], ["Zr", 0.4894, 0.3175, 0.6972], ["O", 0.1463, 0.2492, 0.912], ["O", 0.5344, 0.7832, 0.7198], ["O", 0.416, 0.4327, 0.7247], ["Zr", 0.78, 0.9893, 0.877], ["O", 0.4916, 0.5073, 0.6679], ["O", 0.3464, 0.677, 0.6649], ["O", 0.1566, 0.849, 0.6673], ["O", 0.5216, 0.1238, 0.9056], ["O", 0.5038, 0.0085, 0.6655], ["Hf", 0.394, 0.5908, 0.6992], ["O", 0.1115, 0.5039, 0.8966], ["Zr", 0.8564, 0.1962, 0.8128], ["O", 0.6737, 0.8499, 0.6651], ["O", 0.1629, 0.853, 0.9602], ["O", 0.829, 0.3776, 0.8382], ["O", 0.6532, 0.6683, 0.7655]]}, "structure_after_r2scan": {"lattice_angstrom": [[9.228, 5.328, 0.0], [-9.228, 5.328, 0.0], [0.0, 0.0, 43.618]], "sites_fractional": [["Si", 0.0003, 0.4975, 0.6284], ["Si", 0.1654, 0.8357, 0.6295], ["Si", 0.9996, 0.0016, 0.6286], ["Si", 0.17, 0.3369, 0.6286], ["Si", 0.3357, 0.6695, 0.628], ["Si", 0.3339, 0.1684, 0.6282], ["Si", 0.4984, 0.5017, 0.6295], ["Si", 0.6683, 0.836, 0.6275], ["Si", 0.4978, 0.001, 0.6274], ["Si", 0.6662, 0.3375, 0.628], ["Si", 0.8367, 0.6711, 0.6285], ["Si", 0.8321, 0.1656, 0.6294], ["C", 0.1664, 0.6677, 0.6153], ["C", 0.3318, 0.0006, 0.614], ["C", 0.1672, 0.1688, 0.6145], ["C", 0.3344, 0.5023, 0.6138], ["C", 0.5008, 0.8355, 0.6133], ["C", 0.5001, 0.3364, 0.6139], ["C", 0.6671, 0.6672, 0.615], ["C", 0.8341, 0.0024, 0.6138], ["C", 0.6673, 0.1696, 0.6147], ["C", 0.8352, 0.5024, 0.6143], ["C", 0.0005, 0.8358, 0.6137], ["C", 0.9998, 0.3316, 0.6145], ["Si", 0.1664, 0.6669, 0.5712], ["Si", 0.3326, 0.9997, 0.5708], ["Si", 0.1666, 0.167, 0.571], ["Si", 0.3336, 0.5001, 0.5707], ["Si", 0.5, 0.8335, 0.5704], ["Si", 0.4999, 0.3341, 0.5707], ["Si", 0.6666, 0.6664, 0.571], ["Si", 0.8336, 0.0007, 0.5707], ["Si", 0.6671, 0.1673, 0.5709], ["Si", 0.8337, 0.5005, 0.5708], ["Si", 0.0001, 0.8337, 0.5707], ["Si", 0.9997, 0.3324, 0.5709], ["C", 0.1667, 0.5, 0.5562], ["C", 0.3333, 0.8333, 0.5562], ["C", 0.1667, 1.0, 0.5562], ["C", 0.3333, 0.3333, 0.5562], ["C", 0.5, 0.6667, 0.5562], ["C", 0.5, 0.1667, 0.5562], ["C", 0.6667, 0.5, 0.5562], ["C", 0.8333, 0.8333, 0.5562], ["C", 0.6667, 1.0, 0.5562], ["C", 0.8333, 0.3333, 0.5562], ["C", 0.0, 0.6667, 0.5562], ["C", 0.0, 0.1667, 0.5562], ["Si", 0.1667, 0.5, 0.5128], ["Si", 0.3333, 0.8333, 0.5128], ["Si", 0.1667, 1.0, 0.5128], ["Si", 0.3333, 0.3333, 0.5128], ["Si", 0.5, 0.6667, 0.5128], ["Si", 0.5, 0.1667, 0.5128], ["Si", 0.6667, 0.5, 0.5128], ["Si", 0.8333, 0.8333, 0.5128], ["Si", 0.6667, 1.0, 0.5128], ["Si", 0.8333, 0.3333, 0.5128], ["Si", 0.0, 0.6667, 0.5128], ["Si", 0.0, 0.1667, 0.5128], ["C", 0.1667, 0.6667, 0.4984], ["C", 0.3333, 0.0, 0.4984], ["C", 0.1667, 0.1667, 0.4984], ["C", 0.3333, 0.5, 0.4984], ["C", 0.5, 0.8333, 0.4984], ["C", 0.5, 0.3333, 0.4984], ["C", 0.6667, 0.6667, 0.4984], ["C", 0.8333, 0.0, 0.4984], ["C", 0.6667, 0.1667, 0.4984], ["C", 0.8333, 0.5, 0.4984], ["C", 0.0, 0.8333, 0.4984], ["C", 0.0, 0.3333, 0.4984], ["Si", 0.1667, 0.6667, 0.4551], ["Si", 0.3333, 0.0, 0.4551], ["Si", 0.1667, 0.1667, 0.4551], ["Si", 0.3333, 0.5, 0.4551], ["Si", 0.5, 0.8333, 0.4551], ["Si", 0.5, 0.3333, 0.4551], ["Si", 0.6667, 0.6667, 0.4551], ["Si", 0.8333, 0.0, 0.4551], ["Si", 0.6667, 0.1667, 0.4551], ["Si", 0.8333, 0.5, 0.4551], ["Si", 0.0, 0.8333, 0.4551], ["Si", 0.0, 0.3333, 0.4551], ["C", 1.0, 0.5, 0.4408], ["C", 0.1667, 0.8333, 0.4408], ["C", 0.0, 0.0, 0.4408], ["C", 0.1667, 0.3333, 0.4408], ["C", 0.3333, 0.6667, 0.4408], ["C", 0.3333, 0.1667, 0.4408], ["C", 0.5, 0.5, 0.4408], ["C", 0.6667, 0.8333, 0.4408], ["C", 0.5, 1.0, 0.4408], ["C", 0.6667, 0.3333, 0.4408], ["C", 0.8333, 0.6667, 0.4408], ["C", 0.8333, 0.1667, 0.4408], ["Si", 1.0, 0.5, 0.3974], ["Si", 0.1667, 0.8333, 0.3974], ["Si", 0.0, 0.0, 0.3974], ["Si", 0.1667, 0.3333, 0.3974], ["Si", 0.3333, 0.6667, 0.3974], ["Si", 0.3333, 0.1667, 0.3974], ["Si", 0.5, 0.5, 0.3974], ["Si", 0.6667, 0.8333, 0.3974], ["Si", 0.5, 1.0, 0.3974], ["Si", 0.6667, 0.3333, 0.3974], ["Si", 0.8333, 0.6667, 0.3974], ["Si", 0.8333, 0.1667, 0.3974], ["C", 0.1667, 0.6667, 0.3829], ["C", 0.3333, 0.0, 0.3829], ["C", 0.1667, 0.1667, 0.3829], ["C", 0.3333, 0.5, 0.3829], ["C", 0.5, 0.8333, 0.3829], ["C", 0.5, 0.3333, 0.3829], ["C", 0.6667, 0.6667, 0.3829], ["C", 0.8333, 0.0, 0.3829], ["C", 0.6667, 0.1667, 0.3829], ["C", 0.8333, 0.5, 0.3829], ["C", 0.0, 0.8333, 0.3829], ["C", 0.0, 0.3333, 0.3829], ["H", 0.1667, 0.6667, 0.3584], ["H", 0.3333, 0.0, 0.3584], ["H", 0.1667, 0.1667, 0.3584], ["H", 0.3333, 0.5, 0.3584], ["H", 0.5, 0.8333, 0.3584], ["H", 0.5, 0.3333, 0.3584], ["H", 0.6667, 0.6667, 0.3584], ["H", 0.8333, 0.0, 0.3584], ["H", 0.6667, 0.1667, 0.3584], ["H", 0.8333, 0.5, 0.3584], ["H", 0.0, 0.8333, 0.3584], ["H", 0.0, 0.3333, 0.3584], ["Si", 0.9987, 0.4944, 0.9977], ["Si", 0.1635, 0.832, 0.9988], ["Si", 0.9955, 0.9963, 0.9991], ["Si", 0.1683, 0.3358, 0.9999], ["Si", 0.3309, 0.6654, 0.0012], ["Si", 0.334, 0.1664, 0.9979], ["Si", 0.4999, 0.4988, 0.0011], ["Si", 0.6621, 0.8276, 0.9998], ["Si", 0.4997, 0.9966, 0.0008], ["Si", 0.6653, 0.3284, 0.0006], ["Si", 0.8323, 0.6641, 0.0002], ["Si", 0.8361, 0.1666, 0.0014], ["C", 0.1626, 0.665, 0.0132], ["C", 0.3322, 0.9988, 0.0129], ["C", 0.166, 0.1651, 0.0125], ["C", 0.3337, 0.4999, 0.015], ["C", 0.4985, 0.8316, 0.015], ["C", 0.4987, 0.3303, 0.0141], ["C", 0.6669, 0.6647, 0.0146], ["C", 0.8306, 0.9966, 0.0139], ["C", 0.6663, 0.1633, 0.0147], ["C", 0.833, 0.497, 0.0135], ["C", 0.999, 0.8318, 0.014], ["C", 0.0017, 0.3328, 0.0147], ["Si", 0.1652, 0.6662, 0.0571], ["Si", 0.3328, 0.9998, 0.0572], ["Si", 0.1666, 0.1663, 0.0569], ["Si", 0.3333, 0.4999, 0.0579], ["Si", 0.4999, 0.8332, 0.058], ["Si", 0.4994, 0.3324, 0.0576], ["Si", 0.6668, 0.6664, 0.0578], ["Si", 0.8327, 0.9991, 0.0575], ["Si", 0.6665, 0.1659, 0.058], ["Si", 0.8336, 0.4995, 0.0573], ["Si", 0.9999, 0.8329, 0.0575], ["Si", 0.0006, 0.3337, 0.0577], ["C", 0.1667, 0.5, 0.072], ["C", 0.3333, 0.8333, 0.072], ["C", 0.1667, 1.0, 0.072], ["C", 0.3333, 0.3333, 0.072], ["C", 0.5, 0.6667, 0.072], ["C", 0.5, 0.1667, 0.072], ["C", 0.6667, 0.5, 0.072], ["C", 0.8333, 0.8333, 0.072], ["C", 0.6667, 1.0, 0.072], ["C", 0.8333, 0.3333, 0.072], ["C", 0.0, 0.6667, 0.072], ["C", 0.0, 0.1667, 0.072], ["Si", 0.1667, 0.5, 0.1155], ["Si", 0.3333, 0.8333, 0.1155], ["Si", 0.1667, 1.0, 0.1155], ["Si", 0.3333, 0.3333, 0.1155], ["Si", 0.5, 0.6667, 0.1155], ["Si", 0.5, 0.1667, 0.1155], ["Si", 0.6667, 0.5, 0.1155], ["Si", 0.8333, 0.8333, 0.1155], ["Si", 0.6667, 1.0, 0.1155], ["Si", 0.8333, 0.3333, 0.1155], ["Si", 0.0, 0.6667, 0.1155], ["Si", 0.0, 0.1667, 0.1155], ["C", 0.1667, 0.6667, 0.1299], ["C", 0.3333, 0.0, 0.1299], ["C", 0.1667, 0.1667, 0.1299], ["C", 0.3333, 0.5, 0.1299], ["C", 0.5, 0.8333, 0.1299], ["C", 0.5, 0.3333, 0.1299], ["C", 0.6667, 0.6667, 0.1299], ["C", 0.8333, 0.0, 0.1299], ["C", 0.6667, 0.1667, 0.1299], ["C", 0.8333, 0.5, 0.1299], ["C", 0.0, 0.8333, 0.1299], ["C", 0.0, 0.3333, 0.1299], ["Si", 0.1667, 0.6667, 0.1732], ["Si", 0.3333, 0.0, 0.1732], ["Si", 0.1667, 0.1667, 0.1732], ["Si", 0.3333, 0.5, 0.1732], ["Si", 0.5, 0.8333, 0.1732], ["Si", 0.5, 0.3333, 0.1732], ["Si", 0.6667, 0.6667, 0.1732], ["Si", 0.8333, 0.0, 0.1732], ["Si", 0.6667, 0.1667, 0.1732], ["Si", 0.8333, 0.5, 0.1732], ["Si", 0.0, 0.8333, 0.1732], ["Si", 0.0, 0.3333, 0.1732], ["C", 1.0, 0.5, 0.1875], ["C", 0.1667, 0.8333, 0.1875], ["C", 0.0, 0.0, 0.1875], ["C", 0.1667, 0.3333, 0.1875], ["C", 0.3333, 0.6667, 0.1875], ["C", 0.3333, 0.1667, 0.1875], ["C", 0.5, 0.5, 0.1875], ["C", 0.6667, 0.8333, 0.1875], ["C", 0.5, 1.0, 0.1875], ["C", 0.6667, 0.3333, 0.1875], ["C", 0.8333, 0.6667, 0.1875], ["C", 0.8333, 0.1667, 0.1875], ["Si", 1.0, 0.5, 0.2309], ["Si", 0.1667, 0.8333, 0.2309], ["Si", 0.0, 0.0, 0.2309], ["Si", 0.1667, 0.3333, 0.2309], ["Si", 0.3333, 0.6667, 0.2309], ["Si", 0.3333, 0.1667, 0.2309], ["Si", 0.5, 0.5, 0.2309], ["Si", 0.6667, 0.8333, 0.2309], ["Si", 0.5, 1.0, 0.2309], ["Si", 0.6667, 0.3333, 0.2309], ["Si", 0.8333, 0.6667, 0.2309], ["Si", 0.8333, 0.1667, 0.2309], ["C", 0.1667, 0.6667, 0.2454], ["C", 0.3333, 0.0, 0.2454], ["C", 0.1667, 0.1667, 0.2454], ["C", 0.3333, 0.5, 0.2454], ["C", 0.5, 0.8333, 0.2454], ["C", 0.5, 0.3333, 0.2454], ["C", 0.6667, 0.6667, 0.2454], ["C", 0.8333, 0.0, 0.2454], ["C", 0.6667, 0.1667, 0.2454], ["C", 0.8333, 0.5, 0.2454], ["C", 0.0, 0.8333, 0.2454], ["C", 0.0, 0.3333, 0.2454], ["H", 0.1667, 0.6667, 0.2699], ["H", 0.3333, 0.0, 0.2699], ["H", 0.1667, 0.1667, 0.2699], ["H", 0.3333, 0.5, 0.2699], ["H", 0.5, 0.8333, 0.2699], ["H", 0.5, 0.3333, 0.2699], ["H", 0.6667, 0.6667, 0.2699], ["H", 0.8333, 0.0, 0.2699], ["H", 0.6667, 0.1667, 0.2699], ["H", 0.8333, 0.5, 0.2699], ["H", 0.0, 0.8333, 0.2699], ["H", 0.0, 0.3333, 0.2699], ["Hf", 0.0804, 0.4966, 0.7612], ["O", 0.8516, 0.6753, 0.6666], ["O", 0.327, 0.8037, 0.9091], ["Zr", 0.8688, 0.6947, 0.7632], ["O", 0.5374, 0.405, 0.9084], ["O", 0.169, 0.0259, 0.7244], ["Zr", 0.3651, 0.1995, 0.8165], ["Zr", 0.6195, 0.96, 0.6916], ["O", 0.8543, 0.1595, 0.904], ["Hf", 0.0123, 0.3029, 0.6962], ["O", 0.6646, 0.3155, 0.963], ["O", 0.2647, 0.2363, 0.78], ["O", 0.4974, 0.4922, 0.9635], ["O", 0.4108, 0.5552, 0.9078], ["O", 0.3269, 0.54, 0.7751], ["O", 0.7832, 0.3407, 0.9111], ["O", 0.9965, 0.9972, 0.6659], ["O", 0.0671, 0.7246, 0.8558], ["O", 0.0415, 0.8735, 0.7808], ["O", 0.7009, 0.4883, 0.8595], ["Zr", 0.0231, 0.3456, 0.9274], ["O", 0.3546, 0.596, 0.8483], ["O", 0.6674, 0.356, 0.666], ["O", 0.3311, 0.6694, 0.964], ["O", 0.7007, 0.0497, 0.7332], ["Hf", 0.458, 0.4569, 0.7694], ["Zr", 0.688, 0.2628, 0.7465], ["Zr", 0.2204, 0.676, 0.8725], ["O", 0.3262, 0.2875, 0.8614], ["Zr", 0.4865, 0.5059, 0.8619], ["O", 0.726, 0.2167, 0.7893], ["Zr", 0.4768, 0.7373, 0.9319], ["O", 0.5014, 0.9963, 0.962], ["O", 0.8721, 0.0289, 0.7829], ["Hf", 0.7333, 0.4197, 0.8112], ["O", 0.0341, 0.3437, 0.7902], ["Hf", 0.3761, 0.6974, 0.8064], ["O", 0.1829, 0.9912, 0.9077], ["Hf", 0.9902, 0.846, 0.9319], ["O", 0.9954, 0.4763, 0.9605], ["O", 0.5727, 0.3411, 0.7779], ["Hf", 0.6953, 0.8754, 0.7559], ["O", 0.8771, 0.8719, 0.7355], ["Hf", 0.3418, 0.9859, 0.9295], ["O", 0.3475, 0.0253, 0.7961], ["Zr", 0.3504, 0.355, 0.932], ["Zr", 0.1803, 0.8568, 0.8122], ["O", 0.8954, 0.3707, 0.7237], ["O", 0.8429, 0.1752, 0.9637], ["O", 0.1878, 0.6836, 0.786], ["O", 0.345, 0.1787, 0.6654], ["Hf", 0.0353, 0.8807, 0.6959], ["Zr", 0.7253, 0.4779, 0.9302], ["O", 0.624, 0.9276, 0.9106], ["Zr", 0.1247, 0.1126, 0.8739], ["O", 0.9298, 0.9163, 0.8922], ["O", 0.9824, 0.9794, 0.9617], ["Hf", 0.0758, 0.0745, 0.7571], ["Zr", 0.687, 0.2371, 0.8675], ["O", 0.8367, 0.6641, 0.9621], ["O", 0.9871, 0.4748, 0.6663], ["O", 0.8826, 0.4998, 0.7733], ["O", 0.5647, 0.8373, 0.7913], ["O", 0.6879, 0.442, 0.7226], ["O", 0.6802, 0.738, 0.8641], ["O", 0.6415, 0.8102, 0.9627], ["O", 0.5159, 0.1624, 0.7204], ["O", 0.6965, 0.0668, 0.8487], ["O", 0.1791, 0.3504, 0.9621], ["O", 0.9734, 0.6869, 0.7226], ["O", 0.1805, 0.0261, 0.8384], ["O", 0.3408, 0.1706, 0.9591], ["O", 0.4888, 0.4579, 0.8176], ["O", 0.3262, 0.8146, 0.8363], ["O", 0.9596, 0.1064, 0.8496], ["O", 0.8286, 0.1588, 0.6683], ["O", 0.5572, 0.2404, 0.8365], ["Zr", 0.8535, 0.6924, 0.8596], ["O", 0.8364, 0.6473, 0.813], ["O", 0.1804, 0.4965, 0.7196], ["Zr", 0.8538, 0.5178, 0.6934], ["O", 0.0322, 0.1913, 0.7284], ["O", 0.8788, 0.6553, 0.9065], ["O", 0.1742, 0.3499, 0.6664], ["Hf", 0.6867, 0.1295, 0.9328], ["Zr", 0.4858, 0.3036, 0.6965], ["O", 0.1542, 0.2571, 0.9093], ["O", 0.5294, 0.7647, 0.7194], ["O", 0.4113, 0.4153, 0.724], ["Zr", 0.7688, 0.9629, 0.8761], ["O", 0.4874, 0.4973, 0.6677], ["O", 0.3479, 0.6713, 0.6653], ["O", 0.1553, 0.8408, 0.6668], ["O", 0.5195, 0.1152, 0.9054], ["O", 0.5003, 0.0019, 0.6649], ["Hf", 0.3812, 0.571, 0.6991], ["O", 0.1005, 0.4927, 0.8959], ["Zr", 0.8687, 0.179, 0.8115], ["O", 0.6725, 0.8467, 0.6649], ["O", 0.1613, 0.8472, 0.9601], ["O", 0.8503, 0.3564, 0.8392], ["O", 0.656, 0.6534, 0.7645]]}, "definitions": "The barrier for holes is the channel's valence edge less the insulator's, and that for electrons is the insulator's conduction edge less the channel's. By our own rule, the glass's valence edge passes over one filled level for every 20 anions, which in oxides usually puts it 0.2 to 0.7 eV under the highest, and with nitrogen can put it further. Its conduction edge passes over up to as many empty levels that are spread over fewer than ten atoms.", "run_times": ["r²SCAN and HSE06 on the channel's crystal (8 atoms): 8 s on 16 vCPUs (Intel Xeon).", "melt, quench and vibrations of the glass with PET-MAD, 6 runs (99 atoms): 1,718 to 1,877 s each on 4 vCPUs (AMD EPYC).", "r²SCAN relaxation of the glass in the DFT code, 6 runs (99 atoms): 141 to 843 s each on 16 vCPUs (AMD EPYC, Intel Xeon).", "levels of the glass in the DFT code, once with HSE06 and twice with dielectric-dependent PBE0, 6 runs (99 atoms): 269 to 452 s each on 16 vCPUs (AMD EPYC).", "melt and quench of the insulator on the channel with PET-MAD, 10 runs (270 atoms): 1,110 to 1,715 s each on 16 vCPUs (AMD EPYC).", "r²SCAN relaxation of the stack in the DFT code, 10 runs (366 atoms): 184 to 446 s each on 16 vCPUs (AMD EPYC)."]}